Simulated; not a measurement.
{"title": "Selective deposition: HfCl₄ [hafnium tetrachloride] on a layer of the inhibitor IMe [1,3-dimethylimidazol-2-ylidene] on amorphous SiO₂ with 4.1 OH per nm²", "layer": {"each_molecule_binds_by": "IMe + H* → C₅H₉N₂*", "molecules_in_the_full_cell": 1, "molecules_per_nm2": 0.7, "note": "The layer is taken as given here, whether or not it would form and last at a process's temperature."}, "notation": "A star marks what is bound to the surface, and an inhibitor's group is written as its formula in square brackets.", "series": [{"series": "Selective deposition: HfCl₄ [hafnium tetrachloride] on a layer of IMe [1,3-dimethylimidazol-2-ylidene] on each surface", "what_changes": "the surface"}, {"series": "Selective deposition: each precursor on a layer of IMe [1,3-dimethylimidazol-2-ylidene] on amorphous SiO₂ with 4.1 OH per nm²", "what_changes": "the precursor"}, {"series": "Selective deposition: HfCl₄ [hafnium tetrachloride] on a layer of each inhibitor on amorphous SiO₂ with 4.1 OH per nm²", "what_changes": "the inhibitor"}], "method": {"slab": "The slab was cut from a glass that the learned potential PET-MAD-S 1.6 quenched from the melt, and that r²SCAN+rVV10 relaxed to zero stress. Its lower part is held, and the cut bonds there are capped with H or OH. That potential chose which silanols to condense, and annealed the top, and r²SCAN+rVV10 then chose among several forms. Learned potentials proposed the layer's packing. For this record DFT relaxed all but the 34 held atoms of the slab's 116 (Si₂₉C₅H₂₀N₂O₆₀), in a periodic cell of 12.05 by 12.04 Å at 91° (1.45 nm²) that is 27.5 Å high.", "dft": "Plane-wave PAW DFT, with a cutoff of 540 eV (around which the plane waves fade out), the Γ point alone, Gaussian smearing of 0.01 eV and a dipole correction. Each gas is one molecule in a box, at the same cutoff. Structures were converged on r²SCAN+rVV10's own forces, to 0.05 eV/Å, or at worst 0.1, unless a doubt says otherwise, by our optimiser, in which a learned potential only chooses the next point. Each energy is then a single point with a search for lower electronic states, magnetic ones included. The values in HSE06-D3(BJ), optB88-vdW, rev-vdW-DF2 and ωB97M-V are such single points on r²SCAN+rVV10's structures, and not those methods' own minima or saddles.", "search": "The structures were proposed by the potential PET-MAD (PET-MAD-S 1.6, learned from r²SCAN without spin), with D3(BJ) added. For binding, the whole precursor was dropped on the layer from up to 32 starts, and the lowest were briefly annealed with the layer. A reaction's own start counts as bound too, unless the potential's way in to it has a hump that would hinder it. A lower start behind such a hump is noted, or listed as a reaction if it binds by over 1.8 eV. Each search's energies count from the lowest, in DFT, of a few forms of the layer alone, among them any lower one that it had itself made. These reactions were searched, unless a note says otherwise: the sort that is fastest on the clean face and up to two others, at the roomiest places that the layer leaves, and the likeliest of a few sorts of attack on the inhibitor. For each, the precursor was lowered into the layer from up to 32 starts, held with its bonds half made, and annealed. The lowest structures were climbed to saddles, or scanned along those bonds. Where the top was low, the precursor was also drawn back out by stages, to look for a higher point on its way in. DFT then converged the best path's top and its products, but didn't follow the path between them. A saddle has a negative curvature in DFT along the reacting bonds, and may have soft unstable motions besides. Where none was reached, the top is a structure that springs held, without the springs' energy, which can lie above or below the true saddle. Where the way in has a top too, the values are for the one whose free energy at 500 K is estimated to be higher, and each rate takes whichever is higher by its own method and temperature. A second learned potential also annealed some of the best structures, and its structure is used where DFT found that clearly lower. A lower pose or path, or another reaction altogether, may exist.", "states": "All of these are r²SCAN+rVV10's, unless a key names another method. An atom's number is its place in the cell, and a bonded neighbour is any atom within about 1.3 times the sum of the covalent radii, which at a saddle can be a mere contact. Energies count from the surface before the step, with any arriving gas far away. A slab's gap and edges are those of the whole thin slab at its k-points, surface states and underside included, so they aren't the material's own. The dipole is the whole cell's, and is positive where its positive end is on top. The room above a site is the mean distance to the inhibitors' nearest heavy atom from points 1.5, 3 and 4.5 Å above it, each counted up to 6 Å. Positions are those of the precursor and the atoms that hold it, with the vacuum along +z.", "rates": "Rates are by transition-state theory, from each named method's energies on r²SCAN+rVV10's structures, with a value for each temperature. The spread is the range of the methods' logarithms. rev-vdW-DF2 and optB88-vdW are close kin, so their agreement shows little. Gases are ideal, with their translation, rigid rotation, symmetry number and spin. Vibrations from the clean face are r²SCAN+rVV10's harmonic ones for the same sort of state without the inhibitor, so they leave out any entropy that crowding takes. Estimated vibrations come from a rule of ours, which turns a gas's rigid motions into soft vibrations and is fitted to calculated ones, so their prefactors are only typical ones. On 919 calculated states, most of them outside that fit, it misses the free energy's thermal part by 12% on average (about 13-fold in a rate at 280 °C), and by far more with bulky ligands, so it's shifted to match a like calculated state where there is one. Every site is taken to cover 0.2 nm², to match the calculated one, to ignore its neighbours and to trap each molecule that strikes it while it's empty. Desorption follows from that by detailed balance. “At once” marks a constant over kT/h, about 10¹³ s⁻¹, where this theory fails and no spread is given. A reaction's rate is how fast an unreacted site is converted for good, if that were its only reaction. A product can fall back until its by-product leaves, or until a further step uses it up, which is assumed to take a second. Only the time that a site spends unreacted is counted, so a rate can exceed that step's. The rate includes the wait for a molecule, so it can't exceed the collisions, and methods that all reach that limit may still differ on the barrier. Tunnelling, other conformers and a weakly bound molecule's free gliding are left out, so the spread isn't the whole error. These are single steps on an ideal face, and not rates of growth."}, "known_errors": ["This method's transition states missed our check against measurements: r²SCAN+rVV10 put 18 of 19, mostly of small molecules on silicon and metals, lower against the gas than experiments do, and was off by 0.38 eV on average (76% of their mean size, or 3.7 decades in a rate at 250 °C), and rev-vdW-DF2 by 0.30 eV (59%). A second check judged r²SCAN+rVV10's mean errors by pass marks that we fixed beforehand. Its measurements are mostly of small molecules, and its desorptions mostly of weakly bound ones, near 200 K. The 55 free-energy barriers to desorption from metals were 22% off, mostly too high, which passes, but is no better than guessing one value for all (rev-vdW-DF2 was 30% off, mostly too low, and misses). Without Au and Ag r²SCAN+rVV10's error is 32%, which would miss. The 31 on bare oxides and graphite were 18% off, which passes (rev-vdW-DF2 was 29% off, and misses). The 20 prefactors of desorption were 1.5 decades off, mostly too high, which only just passes, but is no better than guessing one value for all. The 16 free-energy barriers to a first reaction on metals were 26% off, mostly too low, which misses (rev-vdW-DF2 was 26% off, mostly too low, and misses). The 14 free-energy barriers to a layer's decomposition on metals were 51% off, mostly too high, which misses, and is no better than guessing one value for all (rev-vdW-DF2 was 50% off, and misses). The worst was four times too high, in a perfect layer that left its fragments no free site, and 3 more layers gave no value. The 10 chances that a precursor reacts at a collision were 4.2 decades off, too high in 8, which misses, and is no better than guessing one value for all (rev-vdW-DF2 was 4.0 decades off, too high in 8, and misses). About half of those references are our estimates from the dose that saturates a face, whereas the calculation is for its best site. The 12 chances that H₂ or CH₄ reacts at a collision with a metal were 1.6 decades off, too high in 12, which passes (rev-vdW-DF2 was 1.0 decades off, too high in 10, and passes). The 43 full layers' densities were 27% off, which misses. On metals the outcome was right for 42 of 43 molecules that react on heating, and 18 of 27 that leave whole, which misses. Another 5 of its slowest cases hadn't ended. No rate was checked for a precursor of Mo, Ru or Hf, on a native oxide, or for any precursor on a layer.", "The layer is one packing in a small periodic cell, on an ideal slab, and a missing molecule repeats in every cell. A real layer has a range of gaps, and boundaries and dirt, and can spread aside to make room. A co-reactant can also change it, as by hydrolysing a silane's remaining ligands. So these numbers don't say whether a real film grows. No barrier in a layer has been checked against a measurement.", "Forty cases on layers were searched again, from another seed and with twice the effort. In r²SCAN+rVV10, 76 bound states moved by 0.06 eV on average (5% of the binding), and three were lower by 0.2 to 0.9 eV. 126 reactions' tops moved by 0.15 eV (13% of their mean distance from the gas's level): 12 were lower by 0.2 to 1.3 eV, and 14 higher by 0.2 to 1.0. So the fastest rate at 250 °C moved over a hundredfold on 17 of 75 faces. Both searches share their potentials and their rules for sites, and can miss the same path.", "Outside the rates, energies are electronic ones, extrapolated to no smearing, with no zero-point, thermal or entropy terms and no spin–orbit coupling. They hold for this slab and coverage, and the slab's size wasn't varied for this case.", "These are calculated steps on ideal slabs, and no forecast of whether or where a film grows, even where the methods agree. A rule that we built on such steps called 22 of 50 published cases of selective deposition rightly (44%), where always saying “no selectivity” gets 25.", "The SiO₂ slab isn't in its lowest form. The values here count from the slab as it was prepared, unless they say otherwise."], "doubts": ["This is one patch of 1.5 nm² of one glass, whose sites differ from each other and from other patches'. It has strained small rings, and hollows about 5 Å deep."], "on_the_full_layer": {"the_layer_alone": {"room_above_the_roomiest_site_Å": 6.0, "gap_eV": {"r²SCAN+rVV10": 4.65, "HSE06-D3(BJ)": 5.95}, "band_edges_from_the_vacuum_eV": {"r²SCAN+rVV10": {"highest_filled": -6.53, "lowest_empty": -1.88}, "HSE06-D3(BJ)": {"highest_filled": -7.39, "lowest_empty": -1.44}}, "dipole_e_Å": -0.08}, "binding": {"doubts": ["Some of these results are doubtful; see the notes after them."], "value": {"quantity": "adsorption energy of the whole precursor, which is negative where it binds", "eV": {"r²SCAN+rVV10": -2.37, "HSE06-D3(BJ)": -2.41, "optB88-vdW": -2.23, "rev-vdW-DF2": -1.97, "ωB97M-V": -2.52}, "agreement": "The slab's 5 methods with dispersion agree on the sign, and span 0.55 eV, or 23% of r²SCAN+rVV10's value."}, "held_by": "bonding of its Hf to the face's O and hydrogen bonding of its Cl to the face's H", "shortest_distances_Å": {"its Cl to the face's H": 2.05, "its Hf to the face's O": 2.01}, "height_of_its_Hf_above_the_undisturbed_layer's_highest_heavy_atom_Å": 0.1, "bader_charge_of_the_bound_molecule_e": -0.12, "changes_among_the_surface's_own_bonds": "O98–H99 parted", "notes_on_the_results": {"doubts": ["A proton of the surface has already moved in the bound state, from which no path was searched, so a barrier from it is an upper limit, and a rate that waits on it a lower one."]}}, "reactions": [{"sort": "exchange of its Cl with the face's O–H", "equation": "O–H* + HfCl₄ → O–HfCl₃* + HCl", "outcome": "DFT converged a saddle, which in the learned potential leads from the whole precursor to the products. On the way in between the inhibitors, the potential found no hump that lay above both its own top of the reaction and a level 1.1 eV under the gas.", "values": [{"quantity": "energy of the saddle, from the layer and the gas apart", "eV": {"r²SCAN+rVV10": -1.54, "HSE06-D3(BJ)": -1.54, "optB88-vdW": -1.44, "rev-vdW-DF2": -1.2, "ωB97M-V": -1.61}, "agreement": "The slab's 5 methods with dispersion agree on the sign, and span 0.41 eV, or 27% of r²SCAN+rVV10's value."}, {"quantity": "barrier, from the bound precursor to the saddle", "eV": {"r²SCAN+rVV10": 0.84, "HSE06-D3(BJ)": 0.87, "optB88-vdW": 0.79, "rev-vdW-DF2": 0.77, "ωB97M-V": 0.91}, "agreement": "The slab's 5 methods with dispersion span 0.14 eV, or 17% of r²SCAN+rVV10's value."}, {"quantity": "that top less the same reaction's on the clean face, each from its own reactants apart, in its own cell and at its own best site, which needn't be the same one", "eV": {"r²SCAN+rVV10": -0.81, "HSE06-D3(BJ)": -0.81, "optB88-vdW": -0.75, "rev-vdW-DF2": -0.73, "ωB97M-V": -0.9}, "agreement": "The slab's 5 methods with dispersion agree on the sign, and span 0.17 eV, or 21% of r²SCAN+rVV10's value."}, {"quantity": "reaction energy with all the products on the surface, from the layer and the gas apart", "eV": {"r²SCAN+rVV10": -1.88, "HSE06-D3(BJ)": -1.98, "optB88-vdW": -1.86, "rev-vdW-DF2": -1.6, "ωB97M-V": -2.04}, "agreement": "The slab's 5 methods with dispersion agree on the sign, and span 0.44 eV, or 23% of r²SCAN+rVV10's value."}, {"quantity": "reaction energy with its last product in the gas, from the layer and the gas apart", "eV": {"r²SCAN+rVV10": -1.49, "HSE06-D3(BJ)": -1.56, "optB88-vdW": -1.43, "rev-vdW-DF2": -1.24, "ωB97M-V": -1.68}, "agreement": "The slab's 5 methods with dispersion agree on the sign, and span 0.44 eV, or 30% of r²SCAN+rVV10's value."}], "states": [{"state": "the reaction's top", "energy_eV": -1.54, "lengths_Å": {"H99–Cl119": 1.39, "Hf117–O98": 2.03, "O98–H99": 1.46, "Hf117–Cl119": 2.93}, "height_of_its_Hf_above_the_undisturbed_layer's_highest_heavy_atom_Å": 0.0, "bonded_neighbours_Å": {"O98": "Si74 1.61, Hf117 2.03", "H99": "Cl119 1.39", "Hf117": "O96 2.02, O98 2.03, Cl120 2.38, Cl118 2.41, Cl121 2.44, Cl119 2.93", "Cl119": "H99 1.39, Hf117 2.93"}, "bader_charges_e": {"O98": -1.49, "H99": 0.46, "Hf117": 2.6, "Cl119": -0.51}, "gap_eV": {"r²SCAN+rVV10": 4.79, "HSE06-D3(BJ)": 5.83}, "dipole_e_Å": -0.94}, {"state": "the products on the surface", "energy_eV": -1.88, "lengths_Å": {"H99–Cl119": 1.3, "Hf117–O98": 1.92, "O98–H99": 2.93, "Hf117–Cl119": 4.51}, "height_of_its_Hf_above_the_undisturbed_layer's_highest_heavy_atom_Å": -0.1, "bonded_neighbours_Å": {"O98": "Si74 1.60, Hf117 1.92", "H99": "Cl119 1.30", "Hf117": "O98 1.92, O96 2.00, Cl118 2.38, Cl120 2.43, Cl121 2.46", "Cl119": "H99 1.30"}, "bader_charges_e": {"O98": -1.48, "H99": 0.35, "Hf117": 2.59, "Cl119": -0.38}, "gap_eV": {"r²SCAN+rVV10": 5.14, "HSE06-D3(BJ)": 6.11}, "dipole_e_Å": -0.72}, {"state": "the surface without what leaves", "energy_eV": -1.49, "lengths_Å": {"Hf117–O98": 1.92}, "height_of_its_Hf_above_the_undisturbed_layer's_highest_heavy_atom_Å": -0.1, "bonded_neighbours_Å": {"O98": "Si74 1.60, Hf117 1.92", "Hf117": "O98 1.92, O96 2.02, Cl120 2.38, Cl118 2.40, Cl121 2.46"}, "bader_charges_e": {"O98": -1.48, "Hf117": 2.59}, "gap_eV": {"r²SCAN+rVV10": 4.9, "HSE06-D3(BJ)": 5.96}, "dipole_e_Å": -0.79}], "positions_Å": {"the reaction's top": "Si74 7.36 1.79 14.88; O96 8.00 5.02 15.65; O98 7.14 2.58 16.27; H99 5.77 2.76 16.75; Hf117 7.72 4.13 17.44; Cl118 10.07 3.65 17.63; Cl119 4.85 3.55 17.41; Cl120 7.44 3.11 19.57; Cl121 7.04 6.34 18.21"}}], "not_searched": ["No attack on the inhibitor was searched, since none of the usual sorts suits it and this precursor."], "rates": {"celsius": [150, 250, 350], "gas_pressure_Pa": 10, "log10_collisions_with_a_site_per_second": [4.2, 4.1, 4.1], "the_whole_molecule": {"vibrations": "estimated", "entropy_of_adsorption_J_per_mol_K_at_250_C_and_1_bar": -193, "desorption": {"log10_prefactor_per_second_at_250_C": 18.0, "arrhenius_activation_energy_eV_at_250_C": {"r²SCAN+rVV10": 2.38, "rev-vdW-DF2": 1.98, "optB88-vdW": 2.24, "HSE06-D3(BJ)": 2.41, "ωB97M-V": 2.53}, "log10_rate_constant_per_second": {"r²SCAN+rVV10": [-10.4, -4.9, -1.3], "rev-vdW-DF2": [-5.6, -1.1, 2.0], "optB88-vdW": [-8.7, -3.6, -0.1], "HSE06-D3(BJ)": [-10.8, -5.3, -1.5], "ωB97M-V": [-12.1, -6.4, -2.5], "spread": [6.5, 5.3, 4.5]}}, "log10_share_of_sites_taken_if_it_did_not_react": {"r²SCAN+rVV10": [0.0, 0.0, 0.0], "rev-vdW-DF2": [0.0, 0.0, 0.0], "optB88-vdW": [0.0, 0.0, 0.0], "HSE06-D3(BJ)": [0.0, 0.0, 0.0], "ωB97M-V": [0.0, 0.0, 0.0], "spread": [0.0, 0.0, 0.0]}}, "reactions": [{"equation": "O–H* + HfCl₄ → O–HfCl₃* + HCl", "vibrations": "from the clean face and estimated", "over_its_transition_state_from_the_bound_molecule": {"log10_prefactor_per_second_at_250_C": 13.1, "arrhenius_activation_energy_eV_at_250_C": {"r²SCAN+rVV10": 0.83, "rev-vdW-DF2": 0.76, "optB88-vdW": 0.78, "HSE06-D3(BJ)": 0.86, "ωB97M-V": 0.9}, "log10_rate_constant_per_second": {"r²SCAN+rVV10": [3.3, 5.1, 6.4], "rev-vdW-DF2": [4.0, 5.8, 6.9], "optB88-vdW": [3.8, 5.6, 6.8], "HSE06-D3(BJ)": [2.9, 4.8, 6.2], "ωB97M-V": [2.4, 4.4, 5.8], "spread": [1.6, 1.4, 1.1]}}, "log10_reverse_rate_constant_per_second": {"r²SCAN+rVV10": [9.0, 9.7, 10.2], "rev-vdW-DF2": [8.4, 9.2, 9.7], "optB88-vdW": [8.1, 9.0, 9.6], "HSE06-D3(BJ)": [7.9, 8.8, 9.4], "ωB97M-V": [8.0, 8.9, 9.5], "spread": [1.1, 0.9, 0.8]}, "desorption_of_its_by_product": {"log10_prefactor_per_second_at_250_C": 15.6, "arrhenius_activation_energy_eV_at_250_C": {"r²SCAN+rVV10": 0.31, "rev-vdW-DF2": 0.29, "optB88-vdW": 0.35, "HSE06-D3(BJ)": 0.34, "ωB97M-V": 0.29}, "log10_rate_constant_per_second": {"r²SCAN+rVV10": [11.9, 12.6, 13.1], "rev-vdW-DF2": [12.2, 12.8, "at once"], "optB88-vdW": [11.4, 12.2, 12.7], "HSE06-D3(BJ)": [11.6, 12.4, 12.9], "ωB97M-V": [12.2, 12.9, "at once"], "spread": [0.8, 0.7, null]}}, "log10_chance_that_a_colliding_molecule_reacts_before_it_leaves": {"r²SCAN+rVV10": [0.0, 0.0, 0.0], "rev-vdW-DF2": [0.0, 0.0, 0.0], "optB88-vdW": [0.0, 0.0, 0.0], "HSE06-D3(BJ)": [0.0, 0.0, 0.0], "ωB97M-V": [0.0, 0.0, 0.0], "spread": [0.0, 0.0, 0.0]}, "log10_rate_per_site_per_second": {"r²SCAN+rVV10": [3.2, 4.1, 4.1], "rev-vdW-DF2": [3.8, 4.1, 4.1], "optB88-vdW": [3.6, 4.1, 4.1], "HSE06-D3(BJ)": [2.9, 4.0, 4.1], "ωB97M-V": [2.4, 3.9, 4.1], "spread": [1.4, 0.2, 0.0]}}]}}, "run_times": ["annealing of the layer with the learned potential PET-MAD and D3(BJ) (116 atoms): 482 s on 16 vCPUs (Intel Xeon).", "search for the precursor's poses on the layer with the learned potential PET-MAD and D3(BJ) (121 atoms): 783 s on 16 vCPUs (AMD EPYC).", "search for the precursor's reaction in the layer with the learned potential PET-MAD and D3(BJ) (121 atoms): 2,049 s on 16 vCPUs (AMD EPYC).", "r²SCAN+rVV10 relaxation of a molecule in the DFT code, with the learned potential PET-MAD choosing the steps, 2 runs (2 to 5 atoms): 15 to 19 s each on 8 vCPUs (AMD EPYC).", "r²SCAN+rVV10 single point of a molecule in the DFT code, with a search for lower electronic states, 2 runs (2 to 5 atoms): 16 to 35 s each on 8 vCPUs (AMD EPYC).", "r²SCAN+rVV10 relaxation, with the learned potential PET-MAD choosing the steps, 8 runs (116 to 121 atoms): 20 to 109 s each on 16 vCPUs (AMD EPYC, Intel Xeon).", "anneals by molecular dynamics, and relaxations with a learned potential, and not DFT, 2 runs (121 atoms): 56 to 62 s each on one shared H100.", "r²SCAN+rVV10 single point, with a search for lower electronic states, 5 runs (116 to 121 atoms): 53 to 441 s each on 16 vCPUs (AMD EPYC, Intel Xeon).", "r²SCAN+rVV10 search for a saddle in the DFT code, with the learned potential PET-MAD choosing the steps (121 atoms): 189 s on 16 vCPUs (Intel Xeon).", "rev-vdW-DF2 single point, with a search for lower electronic states (116 atoms): 62 s on 16 vCPUs (Intel Xeon).", "optB88-vdW single point, with a search for lower electronic states (116 atoms): 41 s on 16 vCPUs (AMD EPYC).", "HSE06-D3(BJ) single point, with a search for lower electronic states (116 atoms): 191 s on 16 vCPUs (AMD EPYC).", "ωB97M-V single point, with a search for lower electronic states (116 atoms): 663 s on 16 vCPUs (Intel Xeon).", "rev-vdW-DF2 single point of a molecule in the DFT code, with a search for lower electronic states, 2 runs (2 to 5 atoms): 15 to 25 s each on 8 vCPUs (AMD EPYC).", "optB88-vdW single point of a molecule in the DFT code, with a search for lower electronic states, 2 runs (2 to 5 atoms): 11 to 25 s each on 8 vCPUs (AMD EPYC).", "HSE06-D3(BJ) single point of a molecule in the DFT code, with a search for lower electronic states, 2 runs (2 to 5 atoms): 14 to 31 s each on 8 vCPUs (AMD EPYC).", "ωB97M-V single point of a molecule in the DFT code, with a search for lower electronic states, 2 runs (2 to 5 atoms): 35 to 54 s each on 8 vCPUs (AMD EPYC).", "rev-vdW-DF2 single points on 4 structures in the DFT code, with a search for lower electronic states (121 atoms): 665 s on 16 vCPUs (Intel Xeon).", "optB88-vdW single points on 4 structures in the DFT code, with a search for lower electronic states (121 atoms): 540 s on 16 vCPUs (Intel Xeon).", "HSE06-D3(BJ) single points on 4 structures in the DFT code, with a search for lower electronic states (121 atoms): 2,128 s on 16 vCPUs (Intel Xeon).", "ωB97M-V single points on 4 structures in the DFT code, with a search for lower electronic states (121 atoms): 4,126 s on 16 vCPUs (Intel Xeon)."]}